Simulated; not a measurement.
{"kind": "a ferroelectric domain wall in a random alloy", "material": "Al₀.₇₉₆Sc₀.₂₀₄N", "phase": "wurtzite (P6₃mc), whose non-polar parent has flat hexagonal layers. That phase is assumed, and needn't be the stable one, nor switch in practice", "condition": "on its own relaxed lattice", "wall": "180° wall on (10-10), the zigzag inversion boundary IDB*", "method": "Plane-wave PAW DFT at 0 K, with no applied field and no zero-point energy, in the DFT code, whose builds are named with the runs below. The main method is r²SCAN+rVV10, on whose forces the structures were relaxed. The periodic cell has 216 sites and two walls, and is 25 Å long. It holds one random arrangement (number 3), with the guests spread evenly over the planes, and its lattice is the single domain's, relaxed in the host's shape. The wall's energy is the mean of four walls, from two cells in which the domains have changed places, so that the alloy's local preference for either domain cancels. One wall was then put at four places, 2.8 Å apart, which climbing elastic bands join, with the wall held flat, so that all the rows of atoms in one plane reverse together. A wall that moves row by row meets lower barriers. The learned potential PET-MAD proposed starts and steps. It relaxed 6 shaken copies of each single domain, 11 of each place of the wall and several starting paths for each band, and DFT tried the lowest. A copy of a single domain in which a row had reversed wasn't counted, though in a rich alloy one can be lower. The values in r²SCAN, PBEsol, LDA and HSE06 are single points on the main method's structures, stretched as each one's lattice of the pure host is, which tend to agree better than separate relaxations would. In a rich alloy the pure host's stretch leaves the other methods under stress. The DFT code's energies are on a shifted 2×2×1 k-mesh, at a cutoff of 540 eV (510 in HSE06). Its search for lower electronic states was on for each of those points, which were closed shells, without spin.", "numerical_checks": "One arrangement in a small cell is only a sample. Along one series of AlScN the wall's energy strayed from a smooth trend by up to about 20%. Barriers hold only for the cell that is named, since in AlN eight lone defects' effects on one changed by 100% of their mean size, on average, in a cell of twice the area.", "series": ["The 180° wall on (10-10), the zigzag inversion boundary IDB*, in AlN alloyed with Sc, in arrangement 3, changing the share of its Al that is replaced", "The 180° wall on (10-10), the zigzag inversion boundary IDB*, in AlN with about 21% of its Al replaced, in arrangement 3, changing the guests"], "lab_check": "No measured barrier or binding energy was found, nor any directly measured wall energy, so those are unchecked. The main method met five of six marks on walls' structure and gap, which were set beforehand. At GaN's (10-10) wall one domain's Ga layers lie 7.5 pm along c from the other's N layers, against a measured 8 ± 1 (7% less), and the wall expands by 4.7 pm, against 0 ± 4, which is the miss (1.7% of the planes' spacing; Labat et al., doi:10.1021/acsnano.5b03857). That plane is lower than (11-20), as is seen. The gap there is unchanged within 0.4%, where luminescence suggests a fall of 0.55% (arXiv:1607.04036). That met its mark only barely, so small changes of a gap shouldn't be trusted. In GaN with 31% Sc, the steps between facing columns are 2% larger for the metals, and 15% smaller for N, than those imaged in a film that its authors modelled at that share (arXiv:2312.08645).", "wall_energy_mJ_per_m2": {"r²SCAN+rVV10": 231, "r²SCAN": 221, "PBEsol": 218, "LDA": 230, "HSE06": 220}, "mean_barrier_of_the_three_steps_in_both_directions_mJ_per_m2": {"r²SCAN+rVV10": 459, "r²SCAN": 460, "PBEsol": 415, "LDA": 435, "HSE06": 454}, "agreement": "The methods agree on the sign of the wall's energy, and span 6% of the largest value. The methods agree on the sign of the mean barrier to one step of the wall, and span 10% of the largest value.", "frame": "The wall lies in the xy plane, with the domain A above it and B below, and a step moves it upwards, so that B grows. From the non-polar parent, A's cations are shifted against its anions towards +x, and B's towards −x, and at a 90° wall both towards +z as well. A row is a line of atoms along x.", "steps": [{"band": 1, "cations_in_the_rows_that_reverse": {"Al": 10, "Sc": 2}, "barrier_upwards_and_downwards_eV": {"r²SCAN+rVV10": [2.887, 3.026], "r²SCAN": [2.895, 3.023], "PBEsol": [2.599, 2.726], "LDA": [2.688, 2.824], "HSE06": [2.84, 2.969]}}, {"band": 2, "cations_in_the_rows_that_reverse": {"Al": 10, "Sc": 2}, "barrier_upwards_and_downwards_eV": {"r²SCAN+rVV10": [2.597, 2.619], "r²SCAN": [2.602, 2.633], "PBEsol": [2.365, 2.383], "LDA": [2.439, 2.449], "HSE06": [2.57, 2.607]}}, {"band": 3, "cations_in_the_rows_that_reverse": {"Al": 9, "Sc": 3}, "barrier_upwards_and_downwards_eV": {"r²SCAN+rVV10": [2.578, 2.823], "r²SCAN": [2.603, 2.831], "PBEsol": [2.352, 2.57], "LDA": [2.421, 2.662], "HSE06": [2.56, 2.784]}}], "in_r²SCAN+rVV10": {"lattice_Å": {"a": 3.196, "c": 5.01}, "shift_between_the_domains_as_a_share_of_the_pure_host's": 0.956, "wall's_area_in_the_cell_Å2": 96.1, "pure_host's_wall_energy_mJ_per_m2": 257, "bonds_and_charges": {"about": "An ion's neighbours are the counter-ions within 1.27 times the mean of its three shortest bonds.", "in_a_single_domain": {"Al": {"ions_by_number_of_neighbours": {"4": 86}, "shortest_mean_longest_bond_Å": [1.847, 1.903, 1.984], "least_and_most_Bader_charge": [2.49, 2.5]}, "N": {"least_and_most_Bader_charge": [-2.5, -1.99]}, "Sc": {"ions_by_number_of_neighbours": {"4": 22}, "shortest_mean_longest_bond_Å": [2.008, 2.063, 2.176], "least_and_most_Bader_charge": [1.87, 1.91]}}, "within_2.9_Å_of_the_walls": {"Al": {"ions_by_number_of_neighbours": {"4": 39}, "shortest_mean_longest_bond_Å": [1.834, 1.897, 2.012], "least_and_most_Bader_charge": [2.49, 2.5]}, "N": {"least_and_most_Bader_charge": [-2.51, -2.15]}, "Sc": {"ions_by_number_of_neighbours": {"4": 9}, "shortest_mean_longest_bond_Å": [2.007, 2.061, 2.15], "least_and_most_Bader_charge": [1.88, 1.91]}}}}, "gap_on_the_k-mesh,_which_misses_Γ,_in_a_single_domain_and_with_the_walls_eV": {"r²SCAN+rVV10": [4.36, 4.28], "HSE06": [5.3, 5.21]}, "structure_in_r²SCAN+rVV10": {"about": "The atoms within 2.9 Å of the plane where the domains were joined, in Å.", "cell": [[10.02, 0.0, 0.0], [0.0, 9.588, 0.0], [-0.12, 1.598, 24.947]], "atoms": ["Al -0.319 6.294 -1.802", "N 2.741 6.386 -1.823", "Al -0.320 0.077 -1.872", "N 2.811 -0.164 -1.949", "Al -0.384 3.218 -1.844", "N 2.854 3.356 -1.811", "Al 4.642 6.396 -1.843", "N 7.821 6.204 -1.912", "Al 4.688 -0.060 -1.883", "N 7.804 0.186 -1.940", "Al 4.709 3.243 -1.876", "N 7.716 3.187 -1.882", "Al 2.153 7.967 -0.997", "N 0.142 7.995 -0.971", "Sc 2.374 1.585 -0.949", "N 0.256 1.644 -1.061", "Al 2.191 4.824 -0.919", "N 0.259 4.750 -0.898", "Sc 7.331 8.000 -1.017", "N 5.207 7.972 -0.969", "Al 7.152 1.641 -0.999", "N 5.172 1.590 -0.972", "Al 7.133 4.737 -1.019", "N 5.222 4.817 -0.999", "Al 0.336 7.983 0.961", "N 2.264 8.020 0.906", "Sc 0.146 1.627 0.969", "N 2.246 1.590 1.082", "Al 0.368 4.807 0.993", "N 2.302 4.798 0.993", "Al 5.295 8.018 0.933", "N 7.187 8.092 1.002", "Al 5.332 1.596 0.953", "N 7.326 1.616 0.904", "Al 5.284 4.772 0.908", "N 7.185 4.672 0.831", "Al 2.819 9.587 1.860", "N -0.317 9.457 1.919", "Al 2.838 3.178 1.857", "N -0.340 3.367 1.947", "Al 2.846 6.435 1.797", "N -0.160 6.393 1.813", "Al 7.811 9.606 1.827", "N 4.712 9.604 1.813", "Al 7.798 3.236 1.806", "N 4.740 3.184 1.823", "Sc 7.782 6.341 1.833", "N 4.776 6.394 1.820"]}, "run_times": ["r²SCAN+rVV10 relaxation of the unit cell, with starts or steps proposed by the learned potential PET-MAD, and its Berry phases (4 atoms): 26 s on 8 vCPUs (AMD EPYC).", "r²SCAN+rVV10 relaxations and elastic bands of a clean wall in the DFT code, with starts or steps proposed by the learned potential PET-MAD (36 atoms): 259 s on 8 vCPUs (AMD EPYC).", "r²SCAN+rVV10 single points, with a search for lower electronic states (36 atoms): 39 s on 8 vCPUs (AMD EPYC).", "r²SCAN+rVV10 relaxations of the alloy's two single domains, in the DFT code, with starts or steps proposed by the learned potential PET-MAD (216 atoms): 362 s on 16 vCPUs (AMD EPYC).", "r²SCAN+rVV10 relaxations of the alloy with the wall at one place, in the DFT code, with starts or steps proposed by the learned potential PET-MAD, 5 runs (216 atoms): 226 to 349 s each on 16 vCPUs (AMD EPYC).", "r²SCAN+rVV10 elastic bands of one step of the wall, in the DFT code, with starts or steps proposed by the learned potential PET-MAD, 3 runs (216 atoms): 1,330 to 2,058 s each on 16 vCPUs (AMD EPYC).", "r²SCAN+rVV10 single points, with a search for lower electronic states (216 atoms): 911 s on 16 vCPUs (AMD EPYC).", "r²SCAN relaxation of the unit cell, with starts or steps proposed by the learned potential PET-MAD, and its Berry phases (4 atoms): 22 s on 8 vCPUs (AMD EPYC).", "r²SCAN single points, with a search for lower electronic states (216 atoms): 891 s on 16 vCPUs (AMD EPYC).", "PBEsol relaxation of the unit cell, with starts or steps proposed by the learned potential PET-MAD, and its Berry phases (4 atoms): 20 s on 8 vCPUs (AMD EPYC).", "PBEsol single points, with a search for lower electronic states (216 atoms): 386 s on 16 vCPUs (AMD EPYC).", "LDA relaxation of the unit cell, with starts or steps proposed by the learned potential PET-MAD, and its Berry phases (4 atoms): 17 s on 8 vCPUs (AMD EPYC).", "LDA single points, with a search for lower electronic states (216 atoms): 313 s on 16 vCPUs (AMD EPYC).", "HSE06 relaxation of the unit cell, with starts or steps proposed by the learned potential PET-MAD (4 atoms): 19 s on 8 vCPUs (AMD EPYC).", "HSE06 single points, with a search for lower electronic states (216 atoms): 126 s on one H200."]}